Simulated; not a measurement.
{"formula": "Ti8S3", "space_group": "C2/m", "property": "surface energy and work function", "of": {"face": "(1 0 0)", "terminations": ["S, with Ti at 0.59 Å, Ti at 0.81 Å and S at 1.11 Å beneath it as cut", "Ti, with S (out of TiS) at 0.25 Å, Ti at 0.73 Å and Ti at 1.29 Å beneath it as cut"]}, "method": {"name": "r²SCAN on a slab", "program": "dft", "known_error": "In our r²SCAN tests on four faces of Fe and Ni, work functions were 0.25 to 1.0 eV too low, and Fe's mean surface energy matched measurement; other magnets' are untested."}, "notes": ["The slab was started in the crystal's magnetic order, and no other was tried at the face.", "The surface stress is rough: in our test on one face of a metal, it went from 0.8 to 1.9 N/m with the mesh and the thickness.", "The moments are sizes, for each element's outermost atoms, however deep those lie. Each is within a sphere whose radius is about 0.4 of its atom's shortest bond, so a change in that bond at the face changes the value by that alone.", "The cut isn't flat, but goes round some atoms.", "The cut breaks 31.4 Ti–Ti (2.76 to 3.39 Å) and 25.1 Ti–S (2.44 to 2.60 Å) bonds per nm², for the two new faces together.", "The slab's two sides differ, so its energy and stress are their means, and any pair of numbers is in the order of the terminations.", "The slab is bare and stoichiometric. A learned potential (PET-OMat) chose its cut and starting positions, from which r²SCAN relaxed it, with its middle held. A reconstruction may have been missed, and no other thickness was tried.", "The remaining notes are on the crystal's structure and ground state.", "r²SCAN can give a metal moments that are too large, or that the real one lacks, and can choose the wrong order."], "caution": "The crystal's structure or ground state is in some doubt; see the notes after the results.", "values": {"mean_surface_energy_J_per_m2": 1.71, "work_function_eV": [3.62, 3.57], "mean_tensile_surface_stress_averaged_over_directions_N_per_m": 0.9, "outer_atoms_move_out_from_slab_middle_A": [{"S": -0.07}, {"Ti": -0.28}], "moment_within_spheres_of_topmost_atoms_μB": [{"Ti": 0.82}, {"Ti": 0.26}], "their_moment_within_spheres_in_the_crystal_μB": [{"Ti": 0.03}, {"Ti": 0.08}]}, "structure": {"cell": {"a": 24.967, "b": 3.317, "c": 19.18, "beta": 122.84}, "sites": [["Ti", "4i", 0.0092, 0, 0.4119], ["Ti", "4i", 0.0111, 0, 0.9256], ["Ti", "4i", 0.0602, 0, 0.7807], ["Ti", "4i", 0.1527, 0, 0.7017], ["Ti", "4i", 0.1632, 0, 0.3445], ["Ti", "4i", 0.2001, 0, 0.9684], ["Ti", "4i", 0.2345, 0, 0.5405], ["Ti", "4i", 0.2821, 0, 0.8929], ["Ti", "4i", 0.2957, 0, 0.3726], ["Ti", "4i", 0.3042, 0, 0.75], ["Ti", "4i", 0.3291, 0, 0.1618], ["Ti", "4i", 0.3781, 0, 0.5689], ["Ti", "4i", 0.4051, 0, 0.0851], ["Ti", "4i", 0.4213, 0, 0.9288], ["Ti", "4i", 0.4315, 0, 0.4444], ["Ti", "4i", 0.4496, 0, 0.7777], ["S", "4i", 0.0542, 0, 0.3231], ["S", "4i", 0.107, 0, 0.1847], ["S", "4i", 0.1289, 0, 0.5324], ["S", "4i", 0.1302, 0, 0.0284], ["S", "4i", 0.257, 0, 0.2206], ["S", "4i", 0.4277, 0, 0.3092]], "relaxed_in": "r²SCAN", "starting_structure": "a measured one from the Crystallography Open Database", "slab": {"atoms": 44, "thickness_A": 10.5, "surface_cell": {"a": 3.32, "b": 19.18, "gamma": 90.0}}}, "ground_state": {"method": "r²SCAN", "program": "dft", "energy_above_hull_meV_per_atom": 9, "magnetic_order": "ferrimagnetic", "kind_of_order_is_decided_in_this_method": false}, "notes_on_the_results": {"notes": ["Another cut of this face gives 1.74 J/m², as the mean of its two sides.", "The remaining notes are on the crystal's structure and ground state.", "The magnetic order is undecided, since the lowest states are too close to rank with confidence."]}, "run_times": {"this_property": ["The learned potential PET-OMat, first guess at the structure, which DFT may not use (44 atoms): 7 s on 4 vCPUs (AMD EPYC).", "The learned potential PET-OMat, screening and relaxations of candidate slabs, 4 runs: from 2.4 min (at most 96 atoms, 1 face) to 6.1 min (at most 96 atoms, 9 faces) on 16 vCPUs (AMD EPYC), summing to 16 min.", "r²SCAN relaxation in a fixed cell, 6 runs (44 atoms, spin-polarised, cell with vacuum): from 5.8 min (33 k-points, 5 steps) to 13 min (33 k-points, 8 steps) on 16 vCPUs (AMD EPYC), summing to 50 min.", "r²SCAN single point, 9 runs (44 atoms, spin-polarised): from 4.6 min (51 k-points, cell with vacuum) to 11 min (425 k-points) on 16 vCPUs (AMD EPYC), summing to 66 min.", "Together these used 35 vCPU-hours.", "These runs were for 6 cuts of its faces together."]}}